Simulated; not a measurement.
{"formula": "K3Na3CrBr8", "space_group": "C2/m", "property": "magnetic ground state among collinear orders", "method": {"name": "r²SCAN+U+rVV10 (U = 1 eV on Cr)", "program": "dft", "known_error": "On oxides and halides with a U in our tests, it told rightly whether a magnet has a net moment or is an antiferromagnet in 158 of 184, missed measured ordered moments by 0.3 μB on average, and gave an order to 10 of 11 that really have none. Its competing phases and elements may have used any of our builds. Put on one zero, their energies agreed within 0.13 meV per atom in nine of ten, but about one magnetic run in fifty ended in another state."}, "notes": ["The moments are spins alone, and a site's is that within a sphere whose radius is about 0.4 of its atom's shortest bond.", "In our tests on five chlorides and bromides, the gap in r²SCAN with a U was up to 1.5 eV too narrow.", "With a U, an order of the d orbitals can distort a crystal far more than it really does."], "caution": "Some of these results are doubtful; see the notes after them.", "values": {"magnetic_order": "ferromagnetic", "kind_of_order_is_decided_in_this_method": false, "net_moment_μB_per_formula_unit": 4.0, "magnetisation_T": 0.1, "site_moments_μB": {"Cr": 3.62}, "list_of_orders": [{"order": "parallel spins", "energy_meV_per_magnetic_atom": 0}, {"order": "spins opposed in none of the Cr–Cr pairs at 8.44 Å, none at 8.53 Å and all at 8.88 Å", "energy_meV_per_magnetic_atom": 0.2}, {"order": "spins opposed in all of the Cr–Cr pairs at 8.44 Å, half at 8.53 Å and half at 8.88 Å", "energy_meV_per_magnetic_atom": 0.3}, {"order": "spins opposed in none of the Cr–Cr pairs at 8.44 Å, all at 8.53 Å and none at 8.88 Å", "energy_meV_per_magnetic_atom": 0.6}]}, "structure": {"cell": {"a": 14.835, "b": 8.435, "c": 8.913, "beta": 123.75}, "sites": [["K", "2a", 0, 0, 0], ["K", "4e", 0.25, 0.25, 0], ["Na", "2d", 0, 0.5, 0.5], ["Na", "4f", 0.25, 0.25, 0.5], ["Cr", "2c", 0, 0, 0.5], ["Br", "4i", 0.2454, 0, 0.7253], ["Br", "4i", 0.2599, 0, 0.2785], ["Br", "8j", 0.0077, 0.2202, 0.3034]], "relaxed_in": "r²SCAN+U+rVV10 (U = 1 eV on Cr)", "starting_structure": "a calculated one from the Alexandria database"}, "ground_state": {"method": "r²SCAN+U+rVV10", "program": "dft", "energy_above_hull_meV_per_atom": 29}, "notes_on_the_results": {"notes": ["By their coarse meshes of k-points, the list's energies can be several meV off.", "The crystal's relaxation began in space group R-3m with 15 atoms in the primitive cell, and didn't keep that symmetry.", "The magnetic order is undecided, since the lowest states are too close to rank with confidence. One of them has opposed spins and no net moment, and the values are for another. The spins lie 8.4 Å or more apart and hardly couple, so they would be paramagnetic at all but the lowest temperatures.", "This is the lowest state found from five collinear starts. The list's distances and energies, per Cr, are from rougher runs with fewer k-points, on the structure relaxed from parallel spins. With the full k-points, and relaxed only where that promised a gain, the best other state lies 0.2 meV per Cr higher. The gap depends on the order: in r²SCAN+U+rVV10 and on the same k-points, another state, with opposed spins and no net moment, has a gap that is 0.05 eV wider. In the rougher runs, an opposed order at +0.3 meV per Cr has a gap in r²SCAN+U+rVV10 that is 0.12 eV wider than parallel spins'. The list leaves out further states, from +0.8 up.", "The electrons with a U may settle in several states, and this is the lowest that a search found in this cell. The orbitals with a U have less symmetry than the starting structure, and the atoms were free to follow. A run that starts from free atoms' orbitals, with high parallel spins, ends instead in a metal. That lies 12 meV per atom above the lowest state that a search of the orbitals finds, with both on a starting guess that a learned potential had relaxed and DFT hadn't."]}}